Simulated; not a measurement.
{"formula": "BaLaNi2P2", "space_group": "P-3m1", "property": "relaxed structure and formation energy", "method": {"name": "r²SCAN", "program": "dft", "known_error": "On compounds other than oxides and halides in our tests, it missed measured formation enthalpies by 0.06 eV per atom and volumes by 1.6% on average. Its competing phases and elements may have used any of our builds. Put on one zero, their energies agreed within 0.13 meV per atom in nine of ten, but about one magnetic run in fifty ended in another state."}, "notes": ["A learned potential took the relaxation's first steps, and DFT finished it. No distortion of lower symmetry was looked for, except any that an order of spins or orbitals brings, so the crystal may be unstable against one.", "The hull is built from a list of measured and predicted phases of these elements, in the same method. Most of those were relaxed by a learned potential and then loosely by DFT, which in a few left the potential's cell as it was.", "In our tests the cohesive energies of 22 transition metals missed by 0.4 eV per atom on average, and a compound carries its elements' errors in proportion.", "The states at the Fermi level are averaged over about 0.1 eV.", "Our list of phases has no other structure of this formula, so none was compared."], "structure": {"cell": {"a": 3.998, "c": 8.926}, "sites": [["Ba", "1a", 0, 0, 0], ["La", "1b", 0, 0, 0.5], ["Ni", "2d", "1/3", "2/3", 0.2689], ["P", "2d", "1/3", "2/3", 0.7309]], "relaxed_in": "r²SCAN", "before_relaxation": {"source": "a guess, made by putting other elements into a known structure and scaling its cell", "space_group": "P-3m1", "cell": {"a": 4.066, "c": 8.711}, "sites": [["Ba", "1a", 0, 0, 0], ["La", "1b", 0, 0, 0.5], ["Ni", "2d", "1/3", "2/3", 0.2593], ["P", "2d", "1/3", "2/3", 0.7424]]}}, "values": {"formation_energy_eV_per_atom": -1.084, "energy_above_hull_meV_per_atom": 62, "cohesive_energy_eV_per_atom": 4.76, "band_gap_eV": 0.0, "states_at_fermi_level_per_eV_per_atom": 0.35, "unenhanced_sommerfeld_coefficient_mJ_per_K2_per_mol_of_atoms": 0.83, "density_g_per_cm3": 6.12, "volume_Å3_per_atom": 20.59, "magnetic_order": "none", "dimensions_of_bonding": 3, "is_polar": false, "nearest_neighbours_Å": {"Ni–P": 2.31, "La–P": 3.09, "Ba–Ni": 3.33}, "neighbours": {"Ba": "6 Ni at 3.33 Å, 6 P at 3.33 Å and 6 Ba at 4.00 Å", "La": "6 P at 3.09 Å, 6 Ni at 3.10 Å and 6 La at 4.00 Å [LaP₆ octahedron, angles 80 to 100°]", "Ni": "3 P at 2.31 Å, 3 La at 3.10 Å and 3 Ba at 3.33 Å [NiP₃ trigonal plane]", "P": "3 Ni at 2.31 Å, 3 La at 3.09 Å and 3 Ba at 3.33 Å [PNi₃La₃Ba₃ tricapped trigonal prism]"}, "shortest_distances_of_other_pairs_Å": {"Ni–Ni": 4.0}, "lowest_mixture_of_other_formulas": [{"formula": "BaNiP", "space_group": "Cmce", "share_of_atoms": 0.5, "formation_energy_eV_per_atom": -1.016, "structure_is_by_analogy": true}, {"formula": "LaNiP", "space_group": "P6_3/mmc", "share_of_atoms": 0.5, "formation_energy_eV_per_atom": -1.277}], "energy_above_that_mixture_meV_per_atom": 62}, "notes_on_the_results": {"notes": ["Through its 6 P, Ba shares faces with 2 La, edges with 6 Ba and 6 Ni, and corners with 12 La and 6 Ni. Through its 6 P, La shares faces with 2 Ba, edges with 6 La and 6 Ni, and corners with 12 Ba and 6 Ni. Through its 3 P, Ni shares edges with 3 Ba and 3 La, and corners with 3 Ba, 3 La and 6 Ni (Ni–P–Ni 120°).", "The formation energy is relative to bcc Ba, double hcp La, ferromagnetic fcc Ni and black P (measured enthalpies usually start from red P or else from white P, which lies higher).", "No lower state came from starting with parallel or opposed spins."]}, "run_times": {"relaxation_and_ground_state": ["The learned potential PET-OMat, first guess at the structure, which DFT may not use (6 atoms): 12 s on 4 vCPUs (AMD EPYC).", "r²SCAN single point, 10 runs: from 7 s (6 atoms, 300 k-points, light settings) to 16 s (12 atoms, 150 k-points, spin-polarised, light settings) on 4 vCPUs (AMD EPYC), summing to 2.0 min.", "r²SCAN single point, 2 runs (12 atoms, 200 k-points, spin-polarised, light settings): 9 to 12 s each on 16 vCPUs (AMD EPYC).", "r²SCAN relaxation (6 atoms, 450 k-points, 5 steps): 19 s on 4 vCPUs (AMD EPYC).", "r²SCAN single point with band energies (6 atoms, 450 k-points, bands at 202 k-points): 18 s on 4 vCPUs (AMD EPYC).", "Together these used 17 vCPU-minutes."]}}